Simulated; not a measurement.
{"formula": "Ba5Ag2F12", "space_group": "C2/m", "property": "relaxed structure and formation energy", "method": {"name": "r²SCAN", "program": "dft", "known_error": "On oxides and halides in our tests, it missed measured formation enthalpies by 0.07 eV per atom and volumes by 1% on average. Its competing phases and elements may have used any of our builds. Put on one zero, their energies agreed within 0.13 meV per atom in nine of ten, but about one magnetic run in fifty ended in another state."}, "notes": ["The hull is built from a list of measured and predicted phases of these elements, in the same method. Most of those were relaxed by a learned potential and then loosely by DFT, which in a few left the potential's cell as it was.", "In our tests the cohesive energies of 22 transition metals missed by 0.4 eV per atom on average, and a compound carries its elements' errors in proportion.", "A label such as Ba1 counts that element's sites, in the structure's order.", "The formation energy is relative to fcc Ag, bcc Ba and F₂ molecules.", "Our list of phases has no other structure of this formula, so none was compared.", "r²SCAN puts Cu's and Ag's filled d levels too high, so such a compound's gap is typically 1 to 2 eV too narrow, and can close."], "values": {"formation_energy_eV_per_atom": -3.45, "energy_above_hull_meV_per_atom": 97, "cohesive_energy_eV_per_atom": 4.84, "band_gap_eV": 3.16, "gap_is_direct": true, "least_direct_gap_eV": 3.16, "density_g_per_cm3": 4.96, "volume_Å3_per_atom": 19.9, "magnetic_order": "none", "dimensions_of_bonding": 3, "is_polar": false, "nearest_neighbours_Å": {"Ag–F": 2.36, "Ba–F": 2.51}, "neighbours": {"Ag": "6 F (2 at 2.36, 2 at 2.47 and 2 at 2.66 Å) and 1 Ag at 2.82 Å", "Ba1": "6 F (2 at 2.54 and 4 at 2.69 Å) [BaF₆ octahedron, angles 75 to 105°]", "Ba2": "7 F at 2.54 to 2.69 Å", "Ba3": "7 F (1 at 2.51, 2 at 2.62 and 4 at 2.71 Å)", "F1": "2 Ag at 2.47 Å and 1 Ba at 2.54 Å", "F2": "2 Ba at 2.51 and 2.54 Å and 2 Ag at 2.66 Å", "F3": "4 Ba (2 at 2.69 and 2 at 2.71 Å)", "F4": "1 Ag at 2.36 Å and 3 Ba (1 at 2.56, 1 at 2.62 and 1 at 2.63 Å)"}, "shortest_distances_of_other_pairs_Å": {"Ag–Ba": 3.78}, "lowest_mixture_of_other_formulas": [{"formula": "BaF2", "space_group": "Fm-3m", "share_of_atoms": 0.789, "formation_energy_eV_per_atom": -4.183, "structure_is_from": "the Materials Project"}, {"formula": "AgF", "space_group": "P6_3/mmc", "share_of_atoms": 0.21, "formation_energy_eV_per_atom": -1.159, "structure_is_from": "our own calculations"}], "energy_above_that_mixture_meV_per_atom": 97}, "structure": {"cell": {"a": 13.906, "b": 6.626, "c": 8.566, "beta": 106.61}, "sites": [["Ag", "4g", 0, 0.2127, 0], ["Ba", "2c", 0, 0, 0.5], ["Ba", "4i", 0.3029, 0, 0.1599], ["Ba", "4i", 0.3223, 0, 0.6556], ["F", "4i", 0.06, 0, 0.2462], ["F", "4i", 0.492, 0, 0.2121], ["F", "8j", 0.1598, 0.2469, 0.5835], ["F", "8j", 0.1735, 0.2858, 0.0849]], "relaxed_in": "r²SCAN", "before_relaxation": {"source": "a calculated one from the Alexandria database", "space_group": "C2/m", "cell": {"a": 14.245, "b": 6.704, "c": 8.751, "beta": 107.22}, "sites": [["Ag", "4g", 0, 0.2158, 0], ["Ba", "2c", 0, 0, 0.5], ["Ba", "4i", 0.3078, 0, 0.159], ["Ba", "4i", 0.3205, 0, 0.6556], ["F", "4i", 0.0429, 0, 0.2392], ["F", "4i", 0.4946, 0, 0.2174], ["F", "8j", 0.1599, 0.2488, 0.5816], ["F", "8j", 0.1755, 0.2815, 0.0882]]}}, "notes_on_the_results": {"notes": ["DFT reaches this structure both by itself and after a learned potential has taken the relaxation's first steps. No distortion of lower symmetry was looked for, except any that an order of spins or orbitals brings, so the crystal may be unstable against one.", "Through its 6 F, Ag shares edges with 2 Ag and 4 Ba, and corners with 4 Ba. Through its 6 F, Ba1 shares edges with 2 Ba, and corners with 4 Ag and 8 Ba (Ba–F–Ba 115 to 123°). Through its 7 F, Ba2 shares edges with 2 Ag and 6 Ba, and corners with 2 Ag and 3 Ba. Through its 7 F, Ba3 shares edges with 2 Ag and 7 Ba, and corners with 3 Ba.", "The AgF in the mixture lies 20 meV per atom below a measured form, which is in space group Fm-3m (COD 9008598).", "No moments survive from a start with parallel spins.", "The band gap is direct, at Γ."]}, "run_times": {"relaxation_and_ground_state": ["The learned potential PET-MAD, first guess at the structure, which DFT may not use (19 atoms): 11 s on 4 vCPUs (AMD EPYC).", "r²SCAN single point, 2 runs (19 atoms, 30 k-points, spin-polarised): 20 to 22 s each on 4 vCPUs (AMD EPYC).", "r²SCAN single point (19 atoms, 120 k-points): 11 s on 16 vCPUs (AMD EPYC).", "r²SCAN relaxation, 2 runs (19 atoms, 7 steps): 11 s (18 k-points) and 13 s (30 k-points) on 16 vCPUs (AMD EPYC).", "r²SCAN single point with band energies (19 atoms, 30 k-points, bands at 78 k-points): 14 s on 16 vCPUs (AMD EPYC).", "r²SCAN single point with band energies (19 atoms, 30 k-points, bands at 11 k-points): 19 s on 4 vCPUs (AMD EPYC).", "Together these used 18 vCPU-minutes."]}}